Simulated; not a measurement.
{"formula": "Ti5Si3", "space_group": "P6_3/mcm", "property": "the elastic constants, and the bulk, shear and Young's moduli", "method": {"name": "small strains, starting from the crystal as relaxed in r²SCAN", "program": "VASP 6.6.1", "run_in": "r²SCAN", "as_run": ["VASP strained the relaxed crystal, in r²SCAN."], "in_general": "The cell is strained slightly along each independent direction, its atoms are relaxed, and the elastic constants are read from the stresses, in the ground state's own method and magnetic order. The moduli are Hill's means for a dense polycrystal at 0 K. They say how a perfect crystal gives at first, and nothing of when it yields or breaks. Our DFT code, VASP or ABINIT gives the forces and stresses, and our own scripts fit the constants to them. Outside our DFT code they also relax the atoms, and they correct VASP's stress for its cutoff."}, "notes": ["VASP strained the relaxed crystal, in r²SCAN."], "structure": {"cell": {"a": 7.447, "c": 5.109}, "sites": [["Ti", "4d", "1/3", "2/3", 0], ["Ti", "6g", 0.2506, 0, 0.25], ["Si", "6g", 0.6081, 0, 0.25]], "relaxed_in": "r²SCAN", "starting_structure": "a measured one from the Crystallography Open Database"}, "values": {"bulk_modulus_in_GPa": 147, "shear_modulus_in_GPa": 102, "Young's_modulus_in_GPa": 249}, "notes_on_the_results": {"notes": ["Elastic constants in GPa (atoms relaxed under strains of about 2%, x along a and y in the plane of a and b): C₁₁ = 300, C₁₂ = 116, C₁₃ = 54.6, C₃₃ = 284, C₄₄ = 102.", "A polycrystal, by Hill's mean: bulk modulus 147 GPa, shear modulus 102 GPa, Young's modulus 249 GPa, Poisson's ratio 0.22."]}, "run_times": {"this_calculation": ["The learned potential PET-OMat, finite-difference Hessian to precondition DFT's relaxation, 4 runs (16 atoms): 9 to 10 s each on 4 vCPUs (AMD EPYC), summing to 39 s.", "VASP, r²SCAN relaxation in a fixed cell for the elastic constants, 2 runs (16 atoms, 704 k-points, 3 steps): 14 to 19 min each on 16 vCPUs (AMD EPYC).", "VASP, r²SCAN relaxation in a fixed cell for the elastic constants, 2 runs (16 atoms, 704 k-points, 3 steps): 40 to 44 min each on 32 vCPUs.", "Together these used 54 vCPU-hours."]}}